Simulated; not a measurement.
{"formula": "CuC6H8O4·2H2O", "space_group": "P-1", "property": "Bader charges", "method": {"name": "r²SCAN+rVV10, with Bader's analysis of the density", "program": "our DFT code", "known_error": "In our tests on over 100 crystals, our DFT code's and VASP's mean charges of an element differed by 0.01 e in the median, and by about 0.3 e at most, in perchlorates, where our DFT code's match a calculation with all the electrons."}, "notes": ["Sites are numbered by element in the order of the structure's list, and are given only where an element's atoms differ by 0.05 e or more.", "A Bader charge is not an oxidation state: in a salt it's usually smaller, and in an alloy it also counts how the atoms share the space.", "Our own script averages the atoms' charges, and gives any maximum of the density on a bond between two like atoms of a non-metal or metalloid to those atoms.", "The remaining notes are on the crystal's structure and ground state.", "r²SCAN binds monovalent Cu in oxides too weakly against divalent Cu and the metal, by about 0.1 eV for each Cu atom in our test against measurement. So it makes Cu₂O unstable against CuO and Cu, though the real one is stable.", "Without a U, the gap in r²SCAN+rVV10 of a compound with moments on an open d shell can be several times too narrow.", "r²SCAN+rVV10 can choose the wrong magnetic order, or give one to a crystal that really has none."], "caution": "The crystal's structure or ground state is in some doubt; see the notes after the results.", "structure": {"cell": {"a": 3.719, "b": 4.735, "c": 11.396, "alpha": 82.76, "beta": 83.28, "gamma": 85.82}, "sites": [["Cu", "1a", 0, 0, 0], ["H", "2i", 0.1258, 0.7912, 0.4415], ["H", "2i", 0.2328, 0.6719, 0.6606], ["H", "2i", 0.2209, 0.4032, 0.3063], ["H", "2i", 0.2307, 0.3931, 0.0963], ["H", "2i", 0.3274, 0.2925, 0.5225], ["H", "2i", 0.4283, 0.0955, 0.1485], ["C", "2i", -0.0468, 0.5004, 0.3326], ["C", "2i", 0.0557, 0.3843, 0.5482], ["C", "2i", 0.1505, 0.2765, 0.7662], ["O", "2i", 0.0061, 0.6923, 0.1285], ["O", "2i", 0.376, 0.0777, 0.7448], ["O", "2i", 0.3348, 0.2041, 0.0755]], "relaxed_in": "r²SCAN+rVV10", "starting_structure": "a measured one from the Crystallography Open Database"}, "values": {"mean_charges_e": {"Cu": 1.26, "H": 0.24, "C": 0.57, "O": -1.25}, "charges_of_unlike_sites_e": {"H1": 0.02, "H2": 0.06, "H3": 0.03, "H4": 0.65, "H5": 0.01, "H6": 0.65, "C1": 0.0, "C2": 0.03, "C3": 1.67}, "mean_basin_volumes_Å3": {"Cu": 10.3, "H": 4.5, "C": 7.0, "O": 15.2}}, "ground_state": {"method": "r²SCAN+rVV10", "program": "our DFT code", "energy_above_hull_meV_per_atom": 115, "magnetic_order": "ferromagnetic", "kind_of_order_is_decided_in_this_method": false}, "notes_on_the_results": {"notes": ["The remaining notes are on the crystal's structure and ground state.", "Its volume ends 7% smaller than in the measured structure from which it began. The calculation leaves out thermal and zero-point expansion.", "The magnetic order is undecided, since the lowest states are too close to rank with confidence.", "The gap depends on the order: in r²SCAN+rVV10 and on the same k-points, another state, with opposed spins and no net moment, has a gap that is 0.20 eV wider."]}, "run_times": {"this_property": ["Our DFT code, r²SCAN+rVV10 single point with Bader charges (25 atoms, 216 k-points, spin-polarised): 44 s on 16 vCPUs (AMD EPYC)."]}}